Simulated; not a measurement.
{"formula": "Rb3Li2AuF9", "space_group": "P-3m1", "property": "effective masses", "method": {"name": "r²SCAN without spin–orbit coupling or phonons, as the bare bands' conductivity masses, averaged over each edge's carriers at 300 K", "program": "The DFT code and BoltzTraP2 26.3.1"}, "notes": ["A carrier's mass is the harmonic mean over directions.", "The distance to the next band is the least at one k-point, among the states within 0.1 eV of the edge.", "The masses are averaged over magnetic domains.", "Spin–orbit coupling on its heavy atoms can change the masses markedly.", "The moments are held in their order, which a real crystal may have lost at 300 K. Another order, even of nearly the same energy, can halve or double a heavy mass.", "Values are capped at 50 mₑ. A heavier mass is only rough, and the interpolation's noise can make it far too light.", "The remaining notes are on the crystal's structure and ground state.", "r²SCAN can choose the wrong magnetic order, or give one to a crystal that really has none."], "caution": "Some of these results are doubtful; see the notes after them.", "structure": {"cell": {"a": 5.91, "c": 7.518}, "sites": [["Rb", "1a", 0, 0, 0], ["Rb", "2d", "1/3", "2/3", 0.3097], ["Li", "2d", "1/3", "2/3", 0.907], ["Au", "1b", 0, 0, 0.5], ["F", "3e", 0.5, 0, 0], ["F", "6i", 0.1606, 0.8394, 0.6537]], "relaxed_in": "r²SCAN", "starting_structure": "a calculated one from the Alexandria database"}, "values": {"electron_mass_mₑ": 7.8, "electron_masses_by_direction_mₑ": {"in the ab plane": 5.4, "along c": "over 50"}, "electron_density_of_states_mass_mₑ": 6.1, "effective_density_of_conduction_states_at_300_K_per_cm3": 3.8e+20, "distance_to_the_next_conduction_band_of_its_spin_eV": 0.37, "hole_mass_mₑ": "over 50", "hole_masses_by_direction_mₑ": {"in the ab plane": "over 50", "along c": 41}, "hole_density_of_states_mass_mₑ": 19, "effective_density_of_valence_states_at_300_K_per_cm3": 2.2e+21, "distance_to_the_next_valence_band_of_its_spin_eV": 0.71}, "ground_state": {"method": "r²SCAN", "program": "dft", "energy_above_hull_meV_per_atom": 30, "magnetic_order": "antiferromagnetic"}, "notes_on_the_results": {"notes": ["Electrons: 5.42 mₑ in the ab plane and 71 along c, with a harmonic mean of 7.83. Their density-of-states mass, with all bands and valleys, is 6.11 mₑ. At the edge's own wavevector, the next band of its spin lies 0.45 eV higher. Among the states within 0.1 eV of the edge, that vertical distance falls to about 0.37 eV.", "Holes: 78 mₑ in the ab plane and 41.0 along c, with a harmonic mean of 60. Their density-of-states mass, with all bands and valleys, is 19.5 mₑ. At the edge's own wavevector, the next band of its spin lies 0.86 eV lower. Among the states within 0.1 eV of the edge, that vertical distance falls to about 0.71 eV.", "The gap of these bands, 0.67 eV, is well under HSE06's, 2.05, so their edges may be other states than the real ones, or have other shapes.", "The magnetic cell is twice as large as the crystal's primitive cell. That folds the bands, so the next band can be the same one, brought from another wavevector.", "The remaining notes are on the crystal's structure and ground state.", "A distortion to a lower symmetry strains the crystal by up to 0.4% and shifts atoms by up to 0.09 Å, which is averaged out in the structure that is given.", "Without a U, the gap in r²SCAN of a compound with moments on an open d shell can be several times too narrow."], "on_the_method": {"known_error": "We have no test on magnets or on bands as narrow as its electrons' and holes', whose masses depend strongly on the functional, and whose real carriers often hop as small polarons."}}, "run_times": {"this_property": ["r²SCAN single point with band energies, 5 runs (30 atoms, 96 k-points, spin-polarised): from 39 s (bands at 1 k-point) to 3.7 min (bands at 320 k-points) on 16 vCPUs (Intel Xeon), summing to 11 min.", "BoltzTraP2, band interpolation and Boltzmann transport (30 atoms, 6 bands, 223 irreducible k-points): 4 s on 4 vCPUs (AMD EPYC).", "Together these used 3.0 vCPU-hours."]}}